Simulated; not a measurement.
{"title": "On HfF₄(-111), Hhfac hands one hfac to one Hf atom, and leaves with one of the surface's halogen atoms", "sort": "barrier of a ligand exchange", "process": "A model of a step in thermal atomic layer etching. Materials and reagents are varied systematically, so this pair needn't be a known or workable etch.", "equation": "F* + Hhfac → hfac* + HF", "notation": "A star marks what is bound to the surface. Each gas is the one written molecule, though some would condense or form dimers, as those of Al and Ga do strongly. hfac is hexafluoroacetylacetonate.", "surface": "HfF₄(-111). The reacting atom is one of the top Hf atoms, chosen for its low coordination. It starts with 6 F as neighbours, of which 2 F are terminal. Only paths that hand the ligand to that atom were searched.", "series": [{"series": "On fluorides and fluorinated surfaces, Hhfac hands one hfac to a metal atom, and leaves with one of the surface's halogen atoms", "what_changes": "the surface", "here": "HfF₄(-111)"}, {"series": "On surfaces of HfF₄, Hhfac hands one hfac to a metal atom, and leaves with one of the surface's halogen atoms", "what_changes": "the face or the site", "here": "HfF₄(-111)"}, {"series": "On HfF₄(-111), HL hands one L to one Hf atom, and leaves with one of the surface's halogen atoms", "what_changes": "the ligand L", "here": "hfac"}], "method": {"slab": "The slab was cut from the crystal, at r²SCAN+rVV10's lattice, as a stoichiometric and nonpolar one whose ending the learned potential PET-MAD chose. Both its sides were relaxed in r²SCAN+rVV10 before its lowest atoms were held. For this record DFT relaxed all but the 69 held atoms of the slab's 195 (Hf₃₉F₁₅₆), in a periodic cell of 12.51 by 15.25 Å at 111° (1.78 nm²) that is 32.5 Å high.", "dft": "Plane-wave PAW DFT, with a cutoff of 570 eV (around which the plane waves fade out), the Γ point alone, Gaussian smearing of 0.02 eV and a dipole correction. Each gas is one molecule in a box, at the same cutoff. Structures were converged on r²SCAN+rVV10's own forces, to 0.03 eV/Å unless a doubt says otherwise, by our optimiser, in which a learned potential only chooses the next point. Each energy is then a single point with a search for lower electronic states, magnetic ones included. The values in HSE06-D3(BJ), rev-vdW-DF2, RPBE and ωB97M-V are such single points on r²SCAN+rVV10's structures, and not those methods' own minima or saddles. RPBE has no dispersion term, so can put a state that dispersion binds, as it does a large adsorbed molecule, far too high.", "search": "Paths were searched with the potential PET-MAD (PET-MAD-S 1.6, learned from r²SCAN without spin), with D3(BJ) added. From 28 choices of reacting atoms it relaxed 224 poses with the bonds half made, tried to climb from 43 of them to saddles, and drove the bonds from 20 other starts, and found 15 paths, repeats included. The choices were of these sorts: H goes to a terminal F of the same Hf atom; H goes to a bridging F of the same Hf atom; H goes to a terminal F that isn't bonded to that Hf atom; H goes to a bridging F that isn't bonded to that Hf atom. 2 of the lowest paths were then tried in DFT. The record gives one that runs downhill from the gas if there is one, and otherwise the lowest, preferring those without side reactions. Each saddle has a negative curvature in DFT, and was followed down on both sides. A lower path, or another reaction altogether, may exist. Any barrier between the gas and the path's start wasn't searched for in DFT. Where a path's products lie above its saddle, it was ranked mostly by their energy in the potential. The potential also searched for deeper bound states, from about 30 starts in which the ligand had already passed.", "zero_point_terms": "They are harmonic, from the vibrations of 12 atoms at and around the reacting bonds, with all the others held. None is given for a value whose free molecule isn't wholly among those atoms.", "warnings": "The optimiser's points go through the program's interface for dynamics, which can warn of a trajectory's energy whenever the search jumps to an unrelated structure. A real change of electronic state at a given structure shows against its single point, and is then listed as a doubt."}, "known_errors": ["This sort missed our check against the temperatures at which chlorosilanes begin to exchange Cl for F on fluoride powders, which tests only an order. Over 14 cases, the path's highest point over the free reagent in r²SCAN+rVV10 put 16 of 22 like pairs (73%) in the measured order, where the mark was 75% and chance gives 50%. No other reagent or sort of surface was tested. Si(CH₃)₄, which doesn't react, lay above SiCl₄ on 5 of the 5 fluorides that have both values, where the mark was 5 of 6. No single step's measured barrier was found.", "A search with twice the effort and another seed led DFT to a highest saddle or a product over 0.1 eV lower in 8 of 28 repeated cases (by up to 1.19 eV), and to another sort of outcome in 3. On bare oxides alone, it found a lower one in 4 of 7. A finer k-mesh changed 14 cases' energies by 0.003 eV on average (0.4% of their mean size), and by at most 0.01.", "Molecules and crystals passed our check of the changes between like cases, against measured or tabulated enthalpies, which include the vibrations that these energies lack. r²SCAN+rVV10's mean errors, with their shares of the enthalpies' mean size, were 0.17 eV (5%) for 19 sublimations of halides, 0.10 eV (9%) for 13 gaseous dimers and adducts, 0.31 eV (33%) for 9 gas reactions that each exchange two to four F for Cl (half of it from InF₃ alone) and 0.33 eV (35%) for 4 reactions that form gaseous acetylacetonates. In the first two groups its values mostly lie above the enthalpies. On r²SCAN+rVV10's structures the four shares were 4, 8, 50 and 52% in HSE06-D3(BJ); 11, 10, 39 and 46% in rev-vdW-DF2; 43, 42, 41 and 53% in RPBE; 4, 5, 35 and 24% in ωB97M-V.", "Energies are electronic ones, extrapolated to no smearing, with no zero-point, thermal or entropy terms and no spin–orbit coupling. They hold for this slab and coverage, and the slab's size wasn't varied for this case."], "reacting_bonds": {"site_and_mechanism": "H goes to a terminal F of the same Hf atom", "bonds_to_form": ["O197–Hf13", "H196–F174"], "bonds_to_break": ["H196–O209"], "bonds_free_to_break_or_stay": ["F174–Hf13"]}, "outcome": "One saddle was found on the path. Off this path, a larger rise is the leaving molecule's desorption (with any later settling of the surface), after the exchange, from the most strongly bound state that a separate search found.", "values": [{"quantity": "barrier", "definition": "The energy of the saddle less that of the adsorbed complex. The path itself starts 0.08 eV above the latter, and no barrier between those two was calculated.", "eV": {"r²SCAN+rVV10": 0.74, "HSE06-D3(BJ)": 0.73, "rev-vdW-DF2": 0.66, "RPBE": 0.35, "ωB97M-V": 0.79}, "agreement": "The slab's 4 methods with dispersion span 0.13 eV, or 18% of r²SCAN+rVV10's value.", "zero_point_term_to_add_eV": {"r²SCAN+rVV10": -0.1}}, {"quantity": "saddle's energy from the gas", "definition": "The energy of the saddle less that of the reactants apart. It's negative where the saddle lies below the gas's level.", "eV": {"r²SCAN+rVV10": -0.46, "HSE06-D3(BJ)": -0.2, "rev-vdW-DF2": -0.13, "RPBE": 0.91, "ωB97M-V": -0.34}, "agreement": "The slab's 4 methods with dispersion agree on the sign, and span 0.33 eV, or 72% of r²SCAN+rVV10's value. RPBE, without dispersion, has the opposite sign to r²SCAN+rVV10."}, {"quantity": "reverse barrier", "definition": "The energy of the saddle less that of the path's end.", "eV": {"r²SCAN+rVV10": 0.73, "HSE06-D3(BJ)": 0.72, "rev-vdW-DF2": 0.67, "RPBE": 0.51, "ωB97M-V": 0.83}, "agreement": "The slab's 4 methods with dispersion span 0.16 eV, or 22% of r²SCAN+rVV10's value.", "zero_point_term_to_add_eV": {"r²SCAN+rVV10": -0.07}}, {"quantity": "largest rise", "definition": "Each method's own largest rise from one state to a later one, between the reactants and the products, among the path's states that it calculated. In r²SCAN+rVV10 it's from the adsorbed complex to the saddle.", "eV": {"r²SCAN+rVV10": 0.74, "HSE06-D3(BJ)": 0.73, "rev-vdW-DF2": 0.66, "RPBE": 0.91, "ωB97M-V": 0.79}, "agreement": "The slab's 4 methods with dispersion span 0.13 eV, or 18% of r²SCAN+rVV10's value.", "zero_point_term_to_add_eV": {"r²SCAN+rVV10": -0.1}}, {"quantity": "adsorption energy", "definition": "The energy of the adsorbed complex less that of the reactants apart. It's negative where the gas binds, before it reacts. Only places near the reacting sites were searched.", "eV": {"r²SCAN+rVV10": -1.2, "HSE06-D3(BJ)": -0.93, "rev-vdW-DF2": -0.79, "RPBE": 0.56, "ωB97M-V": -1.13}, "agreement": "The slab's 4 methods with dispersion agree on the sign, and span 0.41 eV, or 34% of r²SCAN+rVV10's value. RPBE, without dispersion, has the opposite sign to r²SCAN+rVV10."}, {"quantity": "reaction energy", "definition": "The energy of the products apart less that of the reactants apart. It's negative where the step releases energy. The surface after was relaxed from this path's end, and may not be in its lowest form.", "eV": {"r²SCAN+rVV10": -0.63, "HSE06-D3(BJ)": -0.52, "rev-vdW-DF2": -0.36, "RPBE": 0.54, "ωB97M-V": -0.65}, "agreement": "The slab's 4 methods with dispersion agree on the sign, and span 0.29 eV, or 46% of r²SCAN+rVV10's value. RPBE, without dispersion, has the opposite sign to r²SCAN+rVV10."}, {"quantity": "reaction energy before anything leaves", "definition": "The energy of the path's end less that of the reactants apart.", "eV": {"r²SCAN+rVV10": -1.19, "HSE06-D3(BJ)": -0.93, "rev-vdW-DF2": -0.8, "RPBE": 0.4, "ωB97M-V": -1.16}, "agreement": "The slab's 4 methods with dispersion agree on the sign, and span 0.39 eV, or 33% of r²SCAN+rVV10's value. RPBE, without dispersion, has the opposite sign to r²SCAN+rVV10."}, {"quantity": "desorption energy of what leaves", "definition": "The energy of the products apart less that of the path's end. It includes the surface's relaxation afterwards, and no barrier to it was searched for.", "eV": {"r²SCAN+rVV10": 0.56, "HSE06-D3(BJ)": 0.41, "rev-vdW-DF2": 0.44, "RPBE": 0.15, "ωB97M-V": 0.51}, "agreement": "The slab's 4 methods with dispersion agree on the sign, and span 0.15 eV, or 27% of r²SCAN+rVV10's value. RPBE, without dispersion, has the same sign as r²SCAN+rVV10.", "zero_point_term_to_add_eV": {"r²SCAN+rVV10": -0.09}}, {"quantity": "energy of the deepest bound state that a separate search found", "definition": "From the reactants apart. The potential proposed it, and DFT relaxed it. The way into it wasn't calculated. In it the exchange is done, and the molecule that is to leave is still adsorbed. It has the bonds Hf13–O197 2.11, Hf13–O209 2.11, Hf33–F175 2.22 and F175–H196 1.03 Å.", "eV": {"r²SCAN+rVV10": -1.64, "HSE06-D3(BJ)": -1.33, "rev-vdW-DF2": -1.13, "RPBE": 0.38, "ωB97M-V": -1.6}, "agreement": "The slab's 4 methods with dispersion agree on the sign, and span 0.51 eV, or 31% of r²SCAN+rVV10's value. RPBE, without dispersion, has the opposite sign to r²SCAN+rVV10."}, {"quantity": "rise from that state", "definition": "The energy of the leaving gas and the surface after the step, less that state's. It is the leaving molecule's desorption (with any later settling of the surface), after the exchange, from the most strongly bound state that a separate search found. It matters only if the molecule reaches that state. The other values count from the path's own states.", "eV": {"r²SCAN+rVV10": 1.0, "HSE06-D3(BJ)": 0.82, "rev-vdW-DF2": 0.77, "RPBE": 0.17, "ωB97M-V": 0.94}, "agreement": "The slab's 4 methods with dispersion span 0.23 eV, or 23% of r²SCAN+rVV10's value."}], "rate_constants": {"about": "log₁₀ of rates in s⁻¹ over one saddle at one site, by harmonic transition-state theory. Each takes its method's energies, and r²SCAN+rVV10's quantum vibrations of the atoms that the zero-point terms cover, with those under 50 cm⁻¹ raised to that. The spread is that of the methods with dispersion. It isn't the whole error, since tunnelling, other paths, anharmonic motion and the other atoms' entropy are left out. None is given where a barrier is too low for the theory, or from a molecule that the method binds by under 3kT. They haven't been checked against measurements, and aren't rates of growth or etching.", "tables": [{"of": "From the adsorbed complex over the saddle. The molecule can desorb instead, so this doesn't rank gases by how readily they react.", "rates": [{"celsius": 150, "log10_per_second": {"r²SCAN+rVV10": 4.7, "HSE06-D3(BJ)": 4.8, "rev-vdW-DF2": 5.6, "RPBE": null, "ωB97M-V": 4.0}, "spread_in_decades": 1.6}, {"celsius": 250, "log10_per_second": {"r²SCAN+rVV10": 6.1, "HSE06-D3(BJ)": 6.3, "rev-vdW-DF2": 6.9, "RPBE": null, "ωB97M-V": 5.6}, "spread_in_decades": 1.3}, {"celsius": 350, "log10_per_second": {"r²SCAN+rVV10": 7.1, "HSE06-D3(BJ)": 7.2, "rev-vdW-DF2": 7.8, "RPBE": null, "ωB97M-V": 6.7}, "spread_in_decades": 1.1}]}, {"of": "Backwards from the path's end over the saddle. The molecule can desorb instead, so this doesn't rank gases by how readily they react.", "rates": [{"celsius": 150, "log10_per_second": {"r²SCAN+rVV10": 4.4, "HSE06-D3(BJ)": 4.6, "rev-vdW-DF2": 5.2, "RPBE": null, "ωB97M-V": 3.3}, "spread_in_decades": 1.9}, {"celsius": 250, "log10_per_second": {"r²SCAN+rVV10": 5.9, "HSE06-D3(BJ)": 6.0, "rev-vdW-DF2": 6.6, "RPBE": null, "ωB97M-V": 5.0}, "spread_in_decades": 1.6}, {"celsius": 350, "log10_per_second": {"r²SCAN+rVV10": 6.9, "HSE06-D3(BJ)": 7.0, "rev-vdW-DF2": 7.5, "RPBE": null, "ωB97M-V": 6.2}, "spread_in_decades": 1.3}]}]}, "states": {"about": "All of these are r²SCAN+rVV10's, unless a key names another method. An atom's number is its place in the cell, and a bonded neighbour is any atom within about 1.3 times the sum of the covalent radii, which at a saddle can be a mere contact. Energies count from the surface before the step, with any arriving gas far away. An imaginary wavenumber is from DFT's curvature along a direction that the optimiser's model gave, so its size is a lower limit. Stiff vibrations are the harmonic ones above 1300 cm⁻¹, of the atoms around the reacting bonds alone. A slab's gap and edges are those of the whole thin slab at its k-points, surface states and underside included, so they aren't the material's own. Where a molecule has no bound empty level, its LUMO is a state of its box. The dipole is the whole cell's, and is positive where its positive end is on top.", "in_order": [{"state": "the surface before the step", "is": "a minimum", "lengths_Å": {"F174–Hf13": 1.88}, "bonded_neighbours_Å": {"Hf13": "F174 1.88, F175 1.88, F153 2.07, F76 2.08, F77 2.09, F82 2.13", "F174": "Hf13 1.88"}, "bader_charges_e": {"Hf13": 2.89, "F174": -0.68}, "gap_eV": {"r²SCAN+rVV10": 6.02, "HSE06-D3(BJ)": 7.61}, "band_edges_from_the_vacuum_eV": {"r²SCAN+rVV10": {"highest_filled": -10.51, "lowest_empty": -4.49}, "HSE06-D3(BJ)": {"highest_filled": -11.7, "lowest_empty": -4.09}}, "dipole_e_Å": -0.11}, {"state": "the arriving gas", "is": "a molecule of C₅H₂O₂F₆", "lengths_Å": {"H196–O209": 1.01}, "stiff_vibrations_per_cm": [1388, 1543, 1665, 2895], "bonded_neighbours_Å": {"H196": "O209 1.01", "O197": "C198 1.23", "O209": "H196 1.01, C204 1.31"}, "bader_charges_e": {"H196": 0.65, "O197": -1.15, "O209": -1.16}, "homo_lumo_gap_eV": {"r²SCAN+rVV10": 3.76, "HSE06-D3(BJ)": 4.67}}, {"state": "the adsorbed complex", "is": "a minimum off the path, the lowest that was found with the gas whole, which may lie at another site", "energy_eV": -1.2, "lengths_Å": {"H196–O209": 1.0, "O197–Hf13": 2.14, "H196–F172": 1.51}, "stiff_vibrations_per_cm": [1352, 1488, 1632, 3062], "bonded_neighbours_Å": {"Hf13": "F175 1.88, F174 1.91, F77 2.12, F82 2.17, F153 2.19, F76 2.20, O197 2.14", "F172": "Hf21 1.97", "H196": "O209 1.00", "O197": "C198 1.25, Hf13 2.14", "O209": "H196 1.00, C204 1.30"}, "bader_charges_e": {"Hf13": 2.89, "F172": -0.73, "H196": 0.69, "O197": -1.23, "O209": -1.2, "sum over the atoms from the gas": 0.08}, "gap_eV": {"r²SCAN+rVV10": 3.38, "HSE06-D3(BJ)": 4.28}, "dipole_e_Å": 0.21}, {"state": "the path's start", "is": "a minimum", "energy_eV": -1.12, "lengths_Å": {"O197–Hf13": 2.12, "H196–F174": 1.44, "H196–O209": 1.02, "F174–Hf13": 1.98}}, {"state": "the saddle", "is": "a saddle", "energy_eV": -0.46, "lengths_Å": {"O197–Hf13": 2.1, "H196–F174": 1.12, "H196–O209": 1.22, "F174–Hf13": 2.19}, "angles_deg": {"F174–Hf13–O197": 74, "O209–H196–F174": 156, "Hf13–F174–H196": 85}, "imaginary_wavenumber_per_cm": 238, "stiff_vibrations_per_cm": [1436, 1618, 1674], "bonded_neighbours_Å": {"Hf13": "F175 1.88, F77 2.07, F76 2.10, F153 2.12, F82 2.16, F174 2.19, O197 2.10, O209 2.67", "F174": "H196 1.12, Hf13 2.19", "H196": "F174 1.12, O209 1.22", "O197": "C198 1.25, Hf13 2.10", "O209": "H196 1.22, C204 1.28, Hf13 2.67"}, "bader_charges_e": {"Hf13": 2.9, "F174": -0.73, "H196": 0.69, "O197": -1.22, "O209": -1.21}, "gap_eV": {"r²SCAN+rVV10": 3.39, "HSE06-D3(BJ)": 4.26}, "dipole_e_Å": 0.41}, {"state": "the path's end", "is": "a minimum", "energy_eV": -1.19, "lengths_Å": {"O197–Hf13": 2.08, "H196–F174": 0.95, "H196–O209": 2.86, "F174–Hf13": 2.82}, "stiff_vibrations_per_cm": [1443, 1622, 3466], "bonded_neighbours_Å": {"Hf13": "F175 1.88, F77 2.09, F76 2.12, F82 2.16, F153 2.18, O197 2.08, O209 2.11", "F174": "H196 0.95", "H196": "F174 0.95", "O197": "C198 1.27, Hf13 2.08", "O209": "C204 1.26, Hf13 2.11"}, "bader_charges_e": {"Hf13": 2.89, "F174": -0.78, "H196": 0.75, "O197": -1.21, "O209": -1.21}, "gap_eV": {"r²SCAN+rVV10": 3.48, "HSE06-D3(BJ)": 4.34}, "dipole_e_Å": 0.34, "other_bonds_since_the_reactants": "Hf13–O209 formed"}, {"state": "the surface after the step", "is": "a minimum", "lengths_Å": {"O197–Hf13": 2.09}, "stiff_vibrations_per_cm": [1427, 1614], "bonded_neighbours_Å": {"Hf13": "F175 1.88, F77 2.10, F82 2.12, F76 2.13, F153 2.15, O197 2.09, O209 2.11", "O197": "C198 1.27, Hf13 2.09", "O209": "C204 1.26, Hf13 2.11"}, "bader_charges_e": {"Hf13": 2.88, "O197": -1.22, "O209": -1.21}, "gap_eV": {"r²SCAN+rVV10": 3.54, "HSE06-D3(BJ)": 4.4}, "band_edges_from_the_vacuum_eV": {"r²SCAN+rVV10": {"highest_filled": -8.27, "lowest_empty": -4.73}, "HSE06-D3(BJ)": {"highest_filled": -8.81, "lowest_empty": -4.41}}, "dipole_e_Å": 0.27, "other_bonds_since_the_reactants": "Hf13–O209 formed"}, {"state": "the leaving gas", "is": "a molecule of HF", "lengths_Å": {"H196–F174": 0.92}, "stiff_vibrations_per_cm": [4093], "bonded_neighbours_Å": {"F174": "H196 0.92", "H196": "F174 0.92"}, "bader_charges_e": {"F174": -0.72, "H196": 0.72}, "homo_lumo_gap_eV": {"r²SCAN+rVV10": 9.74, "HSE06-D3(BJ)": 10.74}}]}, "structures": {"about": "Positions in Å of the reacting groups and the atoms that hold them, with the vacuum along +z. The minima and saddles are r²SCAN+rVV10's. The slab is periodic in its plane, so two bonded atoms may be printed a cell apart.", "the path's start": "Hf13 6.47 10.33 19.49; F76 5.40 11.85 18.39; F77 7.37 10.37 17.63; F82 4.89 9.48 18.29; F153 6.92 8.28 19.09; F174 7.44 12.04 19.74; F175 5.20 10.36 20.88; H196 8.14 12.41 20.94; O197 8.02 9.86 20.86; C198 9.18 9.77 21.35; C199 9.75 8.34 21.52; F200 9.58 7.97 22.79; F201 9.12 7.47 20.74; F202 11.06 8.31 21.24; C203 9.97 10.78 21.90; C204 9.64 12.10 22.15; C205 10.52 12.84 23.17; F206 10.19 14.12 23.27; F207 10.37 12.26 24.37; F208 11.81 12.73 22.83; O209 8.66 12.80 21.72; H210 10.91 10.45 22.33", "the saddle": "Hf13 6.49 10.33 19.44; F76 5.52 11.96 18.55; F77 7.29 10.12 17.55; F82 4.89 9.59 18.19; F153 6.83 8.26 19.17; F174 7.95 11.93 19.18; F175 5.21 10.06 20.80; H196 7.51 12.36 20.11; O197 8.08 9.88 20.72; C198 8.78 10.33 21.66; C199 10.07 9.53 21.96; F200 10.21 9.36 23.29; F201 10.06 8.35 21.37; F202 11.12 10.23 21.52; C203 8.50 11.45 22.45; C204 7.46 12.32 22.18; C205 7.02 13.34 23.24; F206 7.13 14.58 22.75; F207 5.74 13.11 23.55; F208 7.75 13.26 24.35; O209 6.79 12.40 21.09; H210 9.09 11.60 23.35", "the path's end": "Hf13 6.38 10.36 19.53; F76 5.52 12.03 18.56; F77 7.34 10.46 17.68; F82 4.89 9.67 18.12; F153 6.97 8.33 19.00; F174 8.18 12.51 19.23; F175 5.21 9.42 20.67; H196 7.98 13.41 19.45; O197 8.20 10.09 20.51; C198 8.79 10.70 21.44; C199 10.26 10.29 21.66; F200 10.61 10.43 22.95; F201 10.48 9.04 21.29; F202 11.04 11.11 20.93; C203 8.26 11.71 22.24; C204 6.98 12.19 21.98; C205 6.38 13.29 22.87; F206 6.05 14.34 22.11; F207 5.27 12.83 23.46; F208 7.23 13.69 23.82; O209 6.22 11.82 21.05; H210 8.85 12.12 23.04", "the deeper bound state": "Hf13 6.30 10.27 19.52; Hf33 4.02 8.60 16.64; F76 5.61 12.05 18.51; F77 7.32 10.55 17.72; F82 4.80 9.59 18.25; F153 7.21 8.42 18.93; F174 7.77 10.90 20.51; F175 3.35 7.36 18.36; H196 3.61 6.37 18.51; O197 4.90 11.25 20.75; C198 3.94 10.88 21.49; C199 3.11 12.04 22.06; F200 2.83 12.93 21.10; F201 1.96 11.62 22.59; F202 3.82 12.65 23.01; C203 3.66 9.57 21.86; C204 4.56 8.58 21.50; C205 4.40 7.15 22.04; F206 5.41 6.88 22.87; F207 3.25 7.00 22.71; F208 4.42 6.28 21.03; O209 5.59 8.73 20.78; H210 2.80 9.34 22.46"}, "run_times": ["search for a molecule's low forms with the learned potential OrbMol-v2, 2 runs (2 to 15 atoms): 16 to 82 s each on 8 vCPUs (AMD EPYC).", "search for the step's paths with the learned potential PET-MAD and D3(BJ) (210 atoms): 10,986 s on 16 vCPUs (Intel Xeon).", "r²SCAN+rVV10 relaxation, with the learned potential PET-MAD choosing the steps, 12 runs (195 to 210 atoms): 155 to 636 s each on 16 vCPUs (AMD EPYC, Intel Xeon).", "r²SCAN+rVV10 single point, with a search for lower electronic states, 15 runs (195 to 210 atoms): 213 to 1,309 s each on 16 vCPUs (AMD EPYC, AMD EPYC 9755, Intel Xeon).", "r²SCAN+rVV10 relaxation of a molecule in the DFT code, with the learned potential PET-MAD choosing the steps, 3 runs (2 to 15 atoms): 15 to 44 s each on 8 vCPUs (AMD EPYC, Intel Xeon).", "r²SCAN+rVV10 single point of a molecule in the DFT code, with a search for lower electronic states, 4 runs (2 to 15 atoms): 14 to 38 s each on 8 vCPUs (AMD EPYC).", "r²SCAN+rVV10 search for saddles and their ends in the DFT code, with the learned potential PET-MAD choosing the steps (210 atoms): 3,111 s on 16 vCPUs (AMD EPYC).", "rev-vdW-DF2 single point of a molecule in the DFT code, with a search for lower electronic states, 3 runs (2 to 15 atoms): 14 to 22 s each on 8 vCPUs (AMD EPYC).", "RPBE single point of a molecule in the DFT code, with a search for lower electronic states, 3 runs (2 to 15 atoms): 8 to 12 s each on 8 vCPUs (AMD EPYC).", "HSE06-D3(BJ) single point of a molecule in the DFT code, with a search for lower electronic states, 2 runs (15 atoms): 17 to 19 s each on one H200.", "ωB97M-V single point of a molecule in the DFT code, with a search for lower electronic states, 2 runs (15 atoms): 18 to 22 s each on one H200.", "HSE06-D3(BJ) single point of a molecule in the DFT code, with a search for lower electronic states, 2 runs (2 atoms): 13 to 19 s each on 8 vCPUs (AMD EPYC).", "ωB97M-V single point of a molecule in the DFT code, with a search for lower electronic states, 2 runs (2 atoms): 36 to 66 s each on 8 vCPUs (AMD EPYC).", "rev-vdW-DF2 single point, with a search for lower electronic states, 4 runs (195 to 210 atoms): 168 to 250 s each on 16 vCPUs (AMD EPYC, Intel Xeon).", "RPBE single point, with a search for lower electronic states, 4 runs (195 to 210 atoms): 137 to 186 s each on 16 vCPUs (AMD EPYC, Intel Xeon).", "HSE06-D3(BJ) single point, with a search for lower electronic states, 3 runs (195 to 208 atoms): 29 to 35 s each on one H200.", "ωB97M-V single point, with a search for lower electronic states, 3 runs (195 to 208 atoms): 92 to 129 s each on one H200.", "rev-vdW-DF2 single points on 4 structures in the DFT code, with a search for lower electronic states (210 atoms): 556 s on 16 vCPUs (AMD EPYC).", "RPBE single points on 4 structures in the DFT code, with a search for lower electronic states (210 atoms): 722 s on 16 vCPUs (Intel Xeon).", "HSE06-D3(BJ) single points on 4 structures in the DFT code, with a search for lower electronic states (210 atoms): 136 s on one H200.", "ωB97M-V single points on 4 structures in the DFT code, with a search for lower electronic states (210 atoms): 492 s on one H200.", "r²SCAN+rVV10 force constants by finite differences in the DFT code, 5 runs (195 to 210 atoms): 798 to 1,683 s each on 16 vCPUs (AMD EPYC, Intel Xeon).", "r²SCAN+rVV10 force constants by finite differences in the DFT code, 2 runs (2 to 15 atoms): 41 to 146 s each on 8 vCPUs (AMD EPYC).", "search for bound states with the learned potential PET-MAD and D3(BJ) (210 atoms): 746 s on 16 vCPUs (Intel Xeon).", "HSE06-D3(BJ) single point, with a search for lower electronic states (210 atoms): 43 s on one H100.", "ωB97M-V single point, with a search for lower electronic states (210 atoms): 136 s on one H100.", "search for low forms with the learned potential PET-MAD and D3(BJ) (208 atoms): 4,773 s on 16 vCPUs (AMD EPYC).", "r²SCAN+rVV10 relaxation of a molecule in the DFT code, with the learned potential OrbMol-v2 choosing the steps, 2 runs (2 to 15 atoms): 12 to 27 s each on 16 vCPUs (AMD EPYC).", "r²SCAN+rVV10 single point of a molecule in the DFT code, with a search for lower electronic states (15 atoms): 29 s on 16 vCPUs (AMD EPYC).", "rev-vdW-DF2 single point of a molecule in the DFT code, with a search for lower electronic states (15 atoms): 20 s on 16 vCPUs (AMD EPYC).", "RPBE single point of a molecule in the DFT code, with a search for lower electronic states (15 atoms): 13 s on 16 vCPUs (AMD EPYC)."]}